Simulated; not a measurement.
{"formula": "RuTe2", "space_group": "Pa-3", "property": "Mössbauer parameters", "of": {"nucleus": "99Ru"}, "method": {"name": "r²SCAN", "program": "dft", "known_error": "In our tests its isomer shifts missed 11 measured ones by 0.06 mm/s on average, of a range of 1.9."}, "notes": ["The parameters are for atoms at rest. Velocities are for the γ ray of 89.4 keV. The coupling is eQVzz, for the excited level's tabulated quadrupole moment Q of +231 mb (Stone, IAEA, INDC(NDS)-0833, 2021).", "The isomer shift is against Ru metal, from the density at the nucleus by a straight line that is fitted to the measured shifts of 11 sites. Four of those are complex ions, which we calculated in salts of our own choice. We haven't compared this nucleus's calculated couplings with measured ones.", "Spin–orbit coupling is left out, which can move the gradients at and beside Te. In our tests it moved some heavy elements' by next to nothing, and Bi's in Bi₂Se₃ by over half.", "The remaining notes are on the crystal's structure and ground state.", "A real form can lie above another if it is made at high pressure or temperature. DFT can also misrank two forms, as r²SCAN puts rutile above anatase, and hcp Co above bcc."], "caution": "The crystal's structure or ground state is in some doubt; see the notes after the results.", "structure": {"cell": {"a": 6.442}, "sites": [["Ru", "4a", 0, 0, 0], ["Te", "8c", 0.3734, 0.3734, 0.3734]], "relaxed_in": "r²SCAN", "starting_structure": "a measured one from the Crystallography Open Database"}, "values": {"sites": {"Ru": {"isomer_shift_mm_per_s": -0.61, "quadrupole_coupling_mm_per_s": -0.49, "Vzz_1e21_V_per_m2": -6.27, "asymmetry": 0, "Vzz_axis": "along ⟨111⟩"}}}, "ground_state": {"method": "r²SCAN", "program": "dft", "energy_above_hull_meV_per_atom": 11, "magnetic_order": "none"}, "notes_on_the_results": {"notes": ["By Löwdin's projections, Ru's d orbitals hold 7.60 electrons, and dxy + dx²−y² − (dxz + dyz)/2 − dz² is −0.22, with z along the axis of Vzz. These counts move charge from anions to cations, so they compare only between sites with like neighbours, and to about 0.03 electron. A positive imbalance makes Vzz more positive, but uneven p orbitals, which aren't counted, often outweigh it.", "The remaining notes are on the crystal's structure and ground state.", "The crystal lies 11 meV per atom above another structure of this formula, a measured one (COD 1528256) in space group Pnnm.", "In r²SCAN, a gap as narrow as this crystal's is often half the real one, or less."]}, "run_times": {"this_property": ["r²SCAN single point with electric field gradients (12 atoms, 128 k-points): 6 s on 4 vCPUs (AMD EPYC).", "r²SCAN single point (12 atoms, 128 k-points): 11 s on 4 vCPUs (AMD EPYC).", "Together these used 68 vCPU-seconds."]}}